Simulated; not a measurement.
{"formula": "Ag2InAlO4", "space_group": "P-3m1", "property": "point defect", "of": {"defect": "Sr on Ag's site"}, "method": {"name": "r²SCAN supercell at one k-point, searched from several starting structures in PBEsol, corrected for its size, and set against HSE06's band edges", "program": "VASP 6.6.1, with our DFT code for the band edges and the permittivity, and pydefect 0.10.1 for the correction"}, "notes": ["Charges from +1 to −1 were calculated, in a supercell of 96 atoms whose images lie 10.6 Å apart. There, at one mean-value k-point, away from Γ, VASP relaxed eight defect structures with PBEsol, and then, with r²SCAN, the best at each charge that the defect held. A relaxation stops, often at its first step in the second functional, once it is predicted to gain under 4 meV more in the first or 8 meV in the second, and that gain is counted. One that runs out of steps may have up to 50 meV left. The size correction (after Kumagai and Oba) uses a static permittivity of 7.8 to 10.8 by axis.", "Only the nearest neighbours are listed, so longer bonds may be left out.", "The remaining notes are on the crystal's structure and ground state.", "r²SCAN puts Cu's and Ag's filled d levels too high, so such a compound's gap is typically 0.8 to 1.5 eV too narrow, and can close."], "caution": "Some of these results are doubtful; see the notes after them.", "structure": {"cell": {"a": 3.071, "c": 12.557}, "sites": [["Ag", "2d", "1/3", "2/3", 0.2604], ["In", "1a", 0, 0, 0], ["Al", "1b", 0, 0, 0.5], ["O", "2d", "1/3", "2/3", 0.094], ["O", "2d", "1/3", "2/3", 0.4279]], "relaxed_in": "r²SCAN", "starting_structure": "a calculated one from the Open Quantum Materials Database"}, "values": {"host_band_gap_eV": 2.04, "stable_charges": [1, 0], "transition_levels": [{"charges": "+1/0", "above_valence_band_eV": 1.99, "below_conduction_band_eV": 0.06, "kind": "shallow donor"}], "formation_energy_with_fermi_level_at_valence_band_top_eV": {"+1": 1.18, "0": 3.17}, "formation_energy_with_fermi_level_in_mid_gap_eV": 2.2, "growth_for_these_energies": {"chemical_potentials_from_elements_at_0_K_eV": {"Sr": -5.81, "Ag": 0.0}, "in_equilibrium_with": ["the phases into which the crystal would decompose, in its place", "elemental Ag", "solid AgAlO₂ from the Materials Project", "solid AgInO₂ from the Materials Project", "solid In₂O₃ from the Materials Project", "solid Sr₂Al₆O₁₁ from the Materials Project"]}}, "ground_state": {"method": "r²SCAN", "program": "our DFT code", "energy_above_hull_meV_per_atom": 96, "magnetic_order": "none"}, "notes_on_the_results": {"notes": ["Aligned by the mean electrostatic potential, HSE06's valence-band top lies 0.69 eV below r²SCAN's, and its conduction-band bottom 0.20 eV above r²SCAN's, whose gap is 1.15 eV with the supercell's settings. Unless it is said below, a deep level stays put while those edges move, so its depth changes by that edge's shift.", "The level (+1/0) is shallow: no deeper state of its electron was found by a search that began in PBEsol, and a hydrogen-like model with a calculated band mass of 0.39 free-electron masses binds it by roughly 0.057 eV.", "At a charge of +1, it has 2 O at 2.24 to 2.30 Å, where Ag had 2 O at 2.10 Å.", "By these energies the crystal can't form from O₂ at 1000 K and 1 bar (−1.10 eV for O), so, of the growths that its competing phases allow, the one that needs the least of that gas is taken, whether or not it is the best. These energies put the crystal 96 meV per atom above its competing phases of other formulas, so it is taken as level with them, which narrows the chemical potentials' range or fixes them.", "At a charge of −1 the extra electrons spread widely from each of the search's usual starting structures that settled in PBEsol, whose conduction band lies too low. So three distorted starting structures were relaxed again at a k-point where that band lies 0.79 eV higher. None gave a settled structure with those electrons localised in the gap. A DX centre isn't ruled out.", "No growth is in equilibrium with so unstable a crystal. Its own atoms' chemical potentials are on average 0.10 eV higher than those that are used, and one element's may be many times that, which would shift the formation energies, but not the levels."], "on_the_method": {"known_error": "Twenty donors' levels were 0.15 eV from measured ones on average, but the seven deeper than 0.1 eV were 0.4 off and the worst 1.4; formation energies were 0.5 eV off for Schottky and Frenkel pairs, nearly all in halides, and a like calculation of neutral oxygen vacancies was 0.8 eV off."}}, "run_times": {"this_property": ["Our DFT code, r²SCAN single point (8 atoms, 144 k-points): 8 s on 4 vCPUs (Intel Xeon).", "Our DFT code, HSE06 single point with band energies (8 atoms, 225 k-points, bands at 2 k-points): 27 s on 16 vCPUs (AMD EPYC).", "Our DFT code, r²SCAN single point with band energies (8 atoms, 225 k-points, bands at 4 k-points): 9 s on 4 vCPUs (Intel Xeon).", "Our DFT code, r²SCAN DFPT Γ-point phonons, permittivity and Born charges with their ground state (8 atoms, 225 k-points, further k-points of its own for the field's response): 31 s on 16 vCPUs (AMD EPYC).", "pydefect, finite-size charge corrections, 7 runs: 2 to 3 s each on 4 vCPUs (AMD EPYC), summing to 16 s.", "Its runs, timed or not, include those on the perfect crystal, and any on an element, but not those behind its hull of competing phases."]}}